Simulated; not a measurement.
{"formula": "ZnFe2O4", "space_group": "Fd-3m", "property": "magnetic ground state among collinear orders", "method": {"name": "r²SCAN+U (U = 2.5 eV on Fe)", "program": "dft", "known_error": "On oxides and halides with a U in our tests, it told rightly whether a magnet has a net moment or is an antiferromagnet in 158 of 184, missed measured ordered moments by 0.3 μB on average, and gave an order to 10 of 11 that really have none."}, "notes": ["The moments are spins alone, and a site's is that within a sphere whose radius is about 0.4 of its atom's shortest bond.", "In our tests on oxides, the gap in r²SCAN with a U missed measured ones by 0.5 eV on average, and was about as often too wide as too narrow."], "caution": "Some of these results are doubtful; see the notes after them.", "structure": {"origin_choice": 2, "cell": {"a": 8.449}, "sites": [["Zn", "8a", 0.125, 0.125, 0.125], ["Fe", "16d", 0.5, 0.5, 0.5], ["O", "32e", 0.26, 0.26, 0.26]], "relaxed_in": "r²SCAN+U (U = 2.5 eV on Fe)", "starting_structure": "a measured one from the Crystallography Open Database"}, "values": {"magnetic_order": "antiferromagnetic", "kind_of_order_is_decided_in_this_method": true, "net_moment_μB_per_formula_unit": 0.0, "site_moments_μB": {"Fe": [4.01, -4.01], "O": [0.28, -0.28, 0.1, -0.1]}, "list_of_orders": [{"order": "the ground state's order (spins opposed in 1/3 of the Fe–Fe pairs at 2.99 Å and 2/3 at 5.18 Å)", "energy_meV_per_magnetic_atom": -5.8}, {"order": "spins opposed in 2/3 of the Fe–Fe pairs at 2.99 Å and 1/3 at 5.18 Å", "energy_meV_per_magnetic_atom": -0.2}, {"order": "parallel spins", "energy_meV_per_magnetic_atom": 0}, {"order": "spins opposed in half of the Fe–Fe pairs at 2.99 Å and half at 5.18 Å", "energy_meV_per_magnetic_atom": 6.7}]}, "measured": ["The measured magnetic order is antiferromagnetic, with k = (1/2, 1, 0), at 6 K, by neutron scattering, on a single crystal (Dronova et al., Proceedings of the National Academy of Sciences of the United States of America, 2022).", "A real order can be non-collinear, or repeat over a longer distance than any of the few arrangements that are calculated."], "ground_state": {"method": "r²SCAN+U", "program": "dft", "energy_above_hull_meV_per_atom": 0}, "notes_on_the_results": {"notes": ["By their coarse meshes of k-points, the list's energies can be several meV off.", "Spins are opposed in 1/3 of the Fe–Fe pairs at 2.99 Å. The spins form (100) layers 2.1 Å apart, two up and two down.", "This is the lowest state found from six collinear starts. The list's distances and energies, per Fe, are from rougher runs with fewer k-points, on the structure relaxed from parallel spins. With the two compared states relaxed and with the full k-points, this state lies 6.5 meV per Fe below parallel spins. The list leaves out further states, from +9.0 up."]}}